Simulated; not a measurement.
{"formula": "La2CuPtO6", "space_group": "P2_1/c", "property": "magnetic ground state among collinear orders", "method": {"name": "r²SCAN", "program": "dft", "known_error": "On insulators without a U in our tests, it told rightly whether a magnet has a net moment or is an antiferromagnet in 124 of 135, missed measured ordered moments by 0.4 μB on average, and gave an order to 9 of 22 that really have none. Its competing phases and elements may have used any of our builds. Put on one zero, their energies agreed within 0.13 meV per atom in nine of ten, but about one magnetic run in fifty ended in another state."}, "notes": ["The moments are spins alone, and a site's is that within a sphere whose radius is about 0.4 of its atom's shortest bond.", "A label such as O1 counts that element's sites, in the structure's order.", "The values with spin–orbit coupling rest on a further run, with no atom moved and the spins started along c. All the others leave it out.", "r²SCAN binds monovalent Cu in oxides too weakly against divalent Cu and the metal, by about 0.1 eV for each Cu atom in our test against measurement. So it makes Cu₂O unstable against CuO and Cu, though the real one is stable."], "caution": "Some of these results are doubtful; see the notes after them.", "structure": {"cell": {"a": 5.624, "b": 5.861, "c": 9.457, "beta": 125.99}, "sites": [["La", "4e", 0.2634, 0.0595, 0.7499], ["Cu", "2a", 0, 0, 0], ["Pt", "2d", 0.5, 0, 0.5], ["O", "4e", 0.1533, 0.0263, 0.2449], ["O", "4e", 0.2514, 0.6966, 0.0449], ["O", "4e", 0.3532, 0.2108, 0.046]], "relaxed_in": "r²SCAN", "starting_structure": "a calculated one from the Alexandria database"}, "values": {"magnetic_order": "ferromagnetic", "kind_of_order_is_decided_in_this_method": true, "net_moment_μB_per_formula_unit": 1.0, "magnetisation_T": 0.092, "site_moments_μB": {"Cu": 0.63, "Pt": 0.04, "O1": 0.09, "O3": 0.04}, "with_spin_orbit": {"sizes_of_spin_moments_μB": {"Cu": 0.63}, "net_spin_moment_μB_per_formula_unit": 0.98}, "without_it_on_the_same_k_points": {"sizes_of_spin_moments_μB": {"Cu": 0.63}, "net_spin_moment_μB_per_formula_unit": 1.0}, "list_of_orders": [{"order": "parallel spins", "energy_meV_per_magnetic_atom": 0}, {"order": "spins opposed in half of the Cu–Cu pairs at 5.56 Å, all at 5.62 Å and all at 5.86 Å", "energy_meV_per_magnetic_atom": 2.9}, {"order": "spins opposed in all of the Cu–Cu pairs at 5.56 Å, none at 5.62 Å and none at 5.86 Å", "energy_meV_per_magnetic_atom": 4.4}, {"order": "spins opposed in 1/4 of the Cu–Cu pairs at 5.56 Å, none at 5.62 Å and half at 5.86 Å", "energy_meV_per_magnetic_atom": 5.1}]}, "ground_state": {"method": "r²SCAN", "program": "dft", "energy_above_hull_meV_per_atom": 8}, "notes_on_the_results": {"notes": ["By their coarse meshes of k-points, the list's energies can be several meV off.", "In a separate calculation of its elastic constants at 0 K, a strain lowered the structure's energy, so it came out mechanically unstable. These values are for it undistorted.", "The crystal lies 8 meV per atom above another structure of this formula, one built by analogy with a form of La₂CuSnO₆, in space group P2_1/m.", "This is the lowest state found from ten collinear starts. The list's distances and energies, per Cu, are from rougher runs with fewer k-points, on the structure relaxed from parallel spins. With the full k-points, and relaxed only where that promised a gain, the best other state lies 2.9 meV per Cu higher. The list leaves out further states, from +5.8 up.", "Without a U, the gap in r²SCAN of a compound with moments on an open d shell can be several times too narrow."]}}